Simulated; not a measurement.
{"fragment": "F", "formula": "F", "face": "γ-TiAl(110)", "about": "Part of a network of reactions for the thermal atomic layer deposition of TiAl on itself. The slab was cut from the crystal at rev-vdW-DF2's lattice (a = 2.808, c = 4.064 Å), and is 8.4 Å thick, with its lowest 57% of atoms held and Al outermost. Its indices are those of the usual four-atom cell, whose a is √2 times that one. In rev-vdW-DF2 it had the lowest surface energy, by only 1 to 3%, of 8 endings of 5 low-index faces that aren't polar, each in its smallest cell, at chemical potentials midway between those of the film's equilibria with its two neighbouring solids. In rev-vdW-DF2's tests of this slab with Cl, CO and an adatom, a finer k-mesh than the energies' moved an energy of adsorption by up to 0.02 eV (1.3%), a wider cell (where the site was the same) by 0.02 eV (1.4%), and more held layers by 0.09 eV (6.0%), where the percentages are of those energies' mean size. The film is taken to be this form of the crystal, though it may grow in another, or be amorphous. The clean slab has no moment in rev-vdW-DF2, but r²SCAN+rVV10 has a magnetic state that is 5 meV an atom lower, which isn't used.", "method": "Plane-wave PAW DFT. rev-vdW-DF2 made the structures and vibrations, from starts that learned potentials proposed, and r²SCAN+rVV10, optB88-vdW and RPBE are single points on those structures. optB88-vdW is close kin to rev-vdW-DF2, so their agreement shows little, and RPBE has no dispersion, so it binds large fragments too weakly. A star marks what is adsorbed. Each fragment is alone in its cell on a clean face, where a film that grows is crowded and rough. Energies are electronic, with no zero-point energy unless they say so. The slab is Al48Ti36, with its lowest 48 atoms held, in a cell of 1.37 nm² by 22.5 Å, with a dipole correction. Its k-mesh is 2×2 shifted for structures and 3×3 for energies, which are extrapolated from a Gaussian smearing of 0.2 eV. Each energy had a search for lower electronic states. rev-vdW-DF2's also tested for a magnet, and the other methods have spin only where it found one. Free molecules and solids were relaxed in rev-vdW-DF2 too, in cells and meshes of their own, and each method has one cutoff for them and the slab. Atoms count as bonded within 1.22 times the sum of their covalent radii plus 0.1 Å, and hollows of different stacking aren't told apart. Wavenumbers are with the slab held still, so by the reduced mass the stretch of a bond to one of its atoms is too low, by up to about half where that atom is much the lighter.", "search": "The learned potential PET-MAD relaxed 32 starts, which were made by docking it at random sites. Another learned potential relaxed 48 more starts. DFT relaxed 3 of the proposed structures.", "known_errors": ["Against 9 binding energies of H, O and small molecules on Ru, Rh and Ir, derived from measurements, the mean absolute error was 0.33 eV (29% of the mean size) in rev-vdW-DF2, 0.49 (43%) in r²SCAN+rVV10, 0.33 (29%) in optB88-vdW and 0.29 (25%) in RPBE. In rev-vdW-DF2, all of them were too strong. RPBE's error is mostly that of NH₃ and two alkanes, which it binds too weakly or not at all. In rev-vdW-DF2, 7 differences between them of over 0.2 eV (0.61 on average) were 25% off, and 100% had the right sign. So rev-vdW-DF2 missed our pass mark (0.2 eV and 25%, with differences under 50% off and 85% right in sign). Trends between faces are barely tested. No measured case had a halogen, a precursor or a large ligand, or was on Mo or a compound.", "A random 75 early fragments were searched again, about three times as hard and from another seed. In rev-vdW-DF2 that found a state over 0.1 eV lower (3% of a mean formation energy) in 6 of them, by at most 0.8 eV. The larger ones among them had had about 50 to 65 starts on PET-MAD, where later ones have 112."], "adsorption_energy_eV": {"reaction": "F(g) → F*", "unpaired_electrons_in_the_gas": 1, "rev-vdW-DF2": -5.36, "r²SCAN+rVV10": -5.18, "optB88-vdW": -5.37, "RPBE": -4.86, "range": "0.51 eV, 10% of their mean size (0.19 eV without RPBE)", "signs": "agree"}, "formation_energy_eV": {"reaction": "HF(g) → F* + 0.5 H2(g)", "rev-vdW-DF2": -1.47, "r²SCAN+rVV10": -1.51, "optB88-vdW": -1.57, "RPBE": -1.18, "range": "0.39 eV, 27% of their mean size (0.10 eV without RPBE)", "signs": "agree"}, "desorption": {"about": "Whole, by detailed balance with an ideal gas, assuming that every collision sticks with no barrier, on 15 sites a nm². It may react sooner. The adsorbate's atoms vibrate harmonically on a rigid slab, with imaginary modes and those under 50 cm⁻¹ raised to that, which understates the entropy of what is loosely bound.", "°C": [200, 300, 400], "rev-vdW-DF2_zero_point_change_on_adsorbing_eV": 0.04, "free_energy_of_adsorption_at_10_Pa_eV": {"rev-vdW-DF2": [-4.35, -4.14, -3.93], "r²SCAN+rVV10": [-4.17, -3.96, -3.75], "optB88-vdW": [-4.35, -4.15, -3.94], "RPBE": [-3.85, -3.64, -3.43]}, "log10_rate_constant_per_s": {"rev-vdW-DF2": [-42.0, -32.2, -25.2], "r²SCAN+rVV10": [-40.1, -30.6, -23.9], "optB88-vdW": [-42.1, -32.2, -25.3], "RPBE": [-36.7, -27.8, -21.5], "range": [5.4, 4.4, 3.8], "range_without_RPBE": [2.0, 1.6, 1.4]}}, "in_rev-vdW-DF2": {"bonded": "F to 2 Al", "bonds_to_the_slab_Å": {"F1–Al(s)": [1.89, 1.89]}, "bader_charge_e": -1.0, "work_function_eV": {"clean": 4.29, "with_it": 4.32}, "largest_move_of_a_slab_atom_Å": 0.1, "wavenumbers_cm-1": "115 245 336", "poses_and_their_eV_above_it_on_the_structures_mesh": [["F to 2 Al", 0.0], ["F to 1 Al", 0.07], ["F to 1 Al and 2 Ti", 0.22]], "structure_Å": "F1 0.00 0.00 1.26; Al(s) 0.00 1.45 0.04; Al(s) 0.00 -1.45 0.04"}, "run_times": ["a search for a fragment's poses with the learned potential PET-MAD (85 atoms): 52 s on 16 vCPUs (Intel Xeon).", "relaxations with a learned potential, and not DFT (85 atoms): 3 s on one shared H100.", "rev-vdW-DF2 relaxation of a slab, 4 runs (84 to 85 atoms): 24 to 122 s each on 16 vCPUs (AMD EPYC, Intel Xeon).", "rev-vdW-DF2 single point on a slab, with a search for lower electronic states, 4 runs (84 to 85 atoms): 16 to 568 s each on 16 vCPUs (AMD EPYC, Intel Xeon).", "r²SCAN+rVV10 single point on a slab, with a search for lower electronic states, 2 runs (84 to 85 atoms): 80 to 316 s each on 16 vCPUs (AMD EPYC, Intel Xeon).", "optB88-vdW single point on a slab, with a search for lower electronic states, 2 runs (84 to 85 atoms): 35 to 55 s each on 16 vCPUs (AMD EPYC).", "RPBE single point on a slab, with a search for lower electronic states, 2 runs (84 to 85 atoms): 23 to 92 s each on 16 vCPUs (AMD EPYC, Intel Xeon).", "rev-vdW-DF2 force constants of an adsorbate by finite differences in the DFT code (85 atoms): 121 s on 16 vCPUs (AMD EPYC)."]}